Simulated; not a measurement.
{"formula": "NiWO4", "space_group": "P2/c", "property": "Raman spectrum", "method": {"name": "harmonic modes at Γ, from force constants by displacements in r²SCAN+U, and Raman tensors by perturbation theory in PBEsol, with Placzek's formula for a powder's areas at 532 nm and 300 K, off resonance", "program": "The DFT code, with our own scripts for the modes, their symmetries and their areas", "known_error": "In our tests on 11 magnets with a gap, ten of them with a U, half of 62 measured Raman lines were met within 1.2%, and nine in ten within 3.8%."}, "notes": ["Strongest means of largest area. Widths aren't calculated, and a narrow line may stand taller.", "At third order the DFT code takes a magnet only in a GGA without a U, whose gap is usually far too narrow, and the response may then be several times too large. So the lines' areas, the permittivity and any longitudinal frequency are unsettled, and nothing that rests on them counts as a value.", "Scattering by magnons is left out.", "The values leave out spin–orbit coupling.", "The remaining notes are on the crystal's structure and ground state.", "In our tests on oxides of divalent Mn or Ni, the gap in r²SCAN with a U was mostly too narrow, by up to 1.8 eV.", "r²SCAN+U can choose the wrong magnetic order, or give one to a crystal that really has none."], "caution": "Some of these results are doubtful; see the notes after them.", "structure": {"cell": {"a": 4.611, "b": 5.674, "c": 4.918, "beta": 89.97}, "sites": [["Ni", "2e", 0, 0.158, 0.25], ["W", "2f", 0.5, 0.6799, 0.25], ["O", "4g", 0.2421, 0.1227, 0.5967], ["O", "4g", 0.2809, 0.392, 0.068]], "relaxed_in": "r²SCAN+U (U = 2.4 eV on Ni and 3 eV on W)", "starting_structure": "a measured one from the Crystallography Open Database"}, "values": {"lines_allowed_by_symmetry": 18, "strongest_line_cm-1": null, "strongest_line_percent_of_area": null, "strongest_line_efficiency_1e-9_per_cm_per_sr": null, "total_efficiency_1e-9_per_cm_per_sr": null, "lines": [{"frequency_cm-1": 99, "symmetry": "Bg", "area_percent_of_strongest": null, "kinetic_energy_and_motion": "W 88%"}, {"frequency_cm-1": 151, "symmetry": "Ag", "area_percent_of_strongest": null, "kinetic_energy_and_motion": "W 66%, Ni 26%"}, {"frequency_cm-1": 176, "symmetry": "Bg", "area_percent_of_strongest": null, "kinetic_energy_and_motion": "Ni 49%, W 40%"}, {"frequency_cm-1": 202, "symmetry": "Bg", "area_percent_of_strongest": null, "kinetic_energy_and_motion": "Ni 65%, W 24%"}, {"frequency_cm-1": 217, "symmetry": "Bg", "area_percent_of_strongest": null, "kinetic_energy_and_motion": "O 71%, Ni 27%"}, {"frequency_cm-1": 229, "symmetry": "Ag", "area_percent_of_strongest": null, "kinetic_energy_and_motion": "Ni 71%, W 23%"}, {"frequency_cm-1": 294, "symmetry": "Bg", "area_percent_of_strongest": null, "kinetic_energy_and_motion": "Ni 43%, W 29%, O 28%"}, {"frequency_cm-1": 312, "symmetry": "Ag", "area_percent_of_strongest": null, "kinetic_energy_and_motion": "O 97%"}, {"frequency_cm-1": 330, "symmetry": "Bg", "area_percent_of_strongest": null, "kinetic_energy_and_motion": "O 93%"}, {"frequency_cm-1": 372, "symmetry": "Ag", "area_percent_of_strongest": null, "kinetic_energy_and_motion": "O 98%"}, {"frequency_cm-1": 388, "symmetry": "Bg", "area_percent_of_strongest": null, "kinetic_energy_and_motion": "O 91%"}, {"frequency_cm-1": 424, "symmetry": "Ag", "area_percent_of_strongest": null, "kinetic_energy_and_motion": "O 98%"}, {"frequency_cm-1": 510, "symmetry": "Bg", "area_percent_of_strongest": null, "kinetic_energy_and_motion": "O 99%; stretches W–O"}, {"frequency_cm-1": 551, "symmetry": "Ag", "area_percent_of_strongest": null, "kinetic_energy_and_motion": "O 99%; stretches W–O"}, {"frequency_cm-1": 665, "symmetry": "Bg", "area_percent_of_strongest": null, "kinetic_energy_and_motion": "O 97%; stretches W–O"}, {"frequency_cm-1": 699, "symmetry": "Ag", "area_percent_of_strongest": null, "kinetic_energy_and_motion": "O 97%; stretches W–O"}, {"frequency_cm-1": 770, "symmetry": "Bg", "area_percent_of_strongest": null, "kinetic_energy_and_motion": "O 92%; stretches W–O"}, {"frequency_cm-1": 893, "symmetry": "Ag", "area_percent_of_strongest": null, "kinetic_energy_and_motion": "O 97%; stretches W–O"}], "optical_modes_by_where_symmetry_allows_them": {"Raman": "8Ag + 10Bg", "infrared": "7Au + 8Bu"}, "mean_electronic_permittivity_in_PBEsol": null}, "measured": ["The measured highest Raman-active phonon that isn't an LO mode is 892 cm⁻¹, at room temperature, by Raman scattering, on a single crystal (Prosnikov et al., arXiv:1705.11137, 2017).", "A measured frequency includes anharmonicity, which a harmonic one leaves out, and a mode that the measurement doesn't see can lie higher."], "ground_state": {"method": "r²SCAN+U", "program": "dft", "energy_above_hull_meV_per_atom": 0, "magnetic_order": "antiferromagnetic"}, "notes_on_the_results": {"notes": ["This crystal's measured lines, matched by symmetry and order, are from Prosnikov et al. (arXiv:1705.11137; at 300 K).", "By the unsettled areas, the line of largest area, at 893 cm⁻¹ and of symmetry Ag, has an efficiency of 12639 × 10⁻⁹ per cm and steradian, and 56% of the area of all the lines. Together, they have 22408 in the same unit.", "With a least direct gap of only 1.06 eV in PBEsol, the Raman strengths are rough, and in our test a gap of 1.2 eV gave ZnO the wrong strongest line. They grow fast as a gap narrows, so any error in the gap shows in them, and a laser of 2.33 eV that is near the real gap, or above it, gives other strengths, by resonance.", "A separate calculation of its harmonic spectrum, by frozen waves, found no imaginary mode at its own wavevectors."]}, "run_times": {"this_property": ["r²SCAN+U finite-difference Γ-point phonons with their ground state (24 atoms, 36 k-points, spin-polarised): 17 min on 16 vCPUs (AMD EPYC).", "PBEsol single point (24 atoms, 36 k-points, spin-polarised): 19 s on 4 vCPUs (AMD EPYC).", "PBEsol single point (24 atoms, 150 k-points, spin-polarised): 12 s on 16 vCPUs (AMD EPYC).", "PBEsol DFPT Raman tensors and χ⁽²⁾ with their ground state (24 atoms, 60 k-points, 480-point k-mesh for the field's response in a reduced basis, spin-polarised): 99 min on 32 vCPUs (AMD EPYC).", "PBEsol single point with band energies, 3 runs (24 atoms, 150 k-points, spin-polarised): from 15 s (bands at 17 k-points) to 30 s (bands at 163 k-points) on 16 vCPUs (AMD EPYC), summing to 67 s.", "Together these used 58 vCPU-hours."]}}